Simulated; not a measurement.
{"formula": "BaNiAgP", "space_group": "P4/nmm", "property": "relaxed structure and formation energy", "method": {"name": "r²SCAN", "program": "dft", "known_error": "On compounds other than oxides and halides in our tests, it missed measured formation enthalpies by 0.06 eV per atom and volumes by 1.6% on average. Its competing phases and elements may have used any of our builds. Put on one zero, their energies agreed within 0.13 meV per atom in nine of ten, but about one magnetic run in fifty ended in another state."}, "notes": ["A learned potential took the relaxation's first steps, and DFT finished it. No distortion of lower symmetry was looked for, except any that an order of spins or orbitals brings, so the crystal may be unstable against one.", "The hull is built from a list of measured and predicted phases of these elements, in the same method. Most of those were relaxed by a learned potential and then loosely by DFT, which in a few left the potential's cell as it was.", "In our tests the cohesive energies of 22 transition metals missed by 0.4 eV per atom on average, and a compound carries its elements' errors in proportion.", "The states at the Fermi level are averaged over about 0.1 eV.", "Our list of phases has no other structure of this formula, so none was compared."], "values": {"formation_energy_eV_per_atom": -0.636, "energy_above_hull_meV_per_atom": 126, "cohesive_energy_eV_per_atom": 3.87, "band_gap_eV": 0.0, "states_at_fermi_level_per_eV_per_atom": 0.56, "unenhanced_sommerfeld_coefficient_mJ_per_K2_per_mol_of_atoms": 1.31, "density_g_per_cm3": 6.27, "volume_Å3_per_atom": 22.18, "magnetic_order": "none", "dimensions_of_bonding": 3, "is_polar": false, "nearest_neighbours_Å": {"Ni–P": 2.25, "Ag–Ag": 2.77, "Ba–P": 3.24}, "neighbours": {"Ba": "4 P at 3.24 Å, 4 Ni at 3.43 Å and 4 Ag at 3.57 Å [1 more P at 3.94 Å]", "Ni": "4 P at 2.25 Å and 4 Ni at 2.77 Å [NiP₄ tetrahedron, angles 104 to 120°]", "Ag": "4 Ag at 2.77 Å and 4 Ba at 3.57 Å", "P": "4 Ni at 2.25 Å and 4 Ba at 3.24 Å [PNi₄Ba₄ square antiprism]"}, "shortest_distances_of_other_pairs_Å": {"Ba–Ba": 3.91}, "lowest_mixture_of_other_formulas": [{"formula": "BaNiP", "space_group": "Cmce", "share_of_atoms": 0.75, "formation_energy_eV_per_atom": -1.016, "structure_is_by_analogy": true}, {"formula": "Ag", "share_of_atoms": 0.25}], "energy_above_that_mixture_meV_per_atom": 126}, "structure": {"origin_choice": 2, "cell": {"a": 3.912, "c": 11.598}, "sites": [["Ba", "2c", 0.25, 0.25, 0.2428], ["Ni", "2a", 0.75, 0.25, 0], ["Ag", "2b", 0.75, 0.25, 0.5], ["P", "2c", 0.25, 0.25, 0.9034]], "relaxed_in": "r²SCAN", "before_relaxation": {"source": "a calculated one from the Alexandria database", "space_group": "P4/nmm", "origin_choice": 2, "cell": {"a": 3.951, "c": 11.718}, "sites": [["Ba", "2c", 0.25, 0.25, 0.2412], ["Ni", "2a", 0.75, 0.25, 0], ["Ag", "2b", 0.75, 0.25, 0.5], ["P", "2c", 0.25, 0.25, 0.9032]]}}, "notes_on_the_results": {"notes": ["Through its 4 P, Ba shares edges with 4 Ba and 4 Ni, and corners with 4 Ba (Ba–P–Ba 117°) and 8 Ni. Through its 4 P, Ni shares edges with 4 Ba and 4 Ni, and corners with 8 Ba and 4 Ni (Ni–P–Ni 120°). That count leaves out Ag.", "The formation energy is relative to bcc Ba, ferromagnetic fcc Ni, fcc Ag and black P (measured enthalpies usually start from red P or else from white P, which lies higher).", "No lower state came from starting with parallel or opposed spins."]}, "run_times": {"relaxation_and_ground_state": ["The learned potential PET-OMat, first guess at the structure, which DFT may not use (8 atoms): 7 s on 4 vCPUs (Intel Xeon).", "r²SCAN single point, 11 runs: from 7 s (8 atoms, 243 k-points, light settings) to 22 s (16 atoms, 98 k-points, spin-polarised, light settings) on 4 vCPUs (AMD EPYC), summing to 2.1 min.", "r²SCAN single point, 2 runs (16 atoms, spin-polarised, light settings): 14 s (100 k-points) and 18 s (128 k-points) on 16 vCPUs (AMD EPYC).", "r²SCAN relaxation (8 atoms, 200 k-points, 5 steps): 20 s on 4 vCPUs (AMD EPYC).", "r²SCAN relaxation (8 atoms, 486 k-points, 5 steps): 12 s on 16 vCPUs (AMD EPYC).", "r²SCAN single point with band energies (8 atoms, 256 k-points, bands at 126 k-points): 16 s on 4 vCPUs (AMD EPYC).", "Together these used 23 vCPU-minutes."]}}